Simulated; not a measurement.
{"step": "cyclo[CH(SiCl)CHCHCHCH]* → (Cp)* + SiCl*", "abbreviations": {"Cp": "cyclopentadienyl, C5H5"}, "face": "CoSi(100)", "about": "Part of a network of reactions for the thermal atomic layer deposition of CoSi on itself. The slab was cut from the crystal at rev-vdW-DF2's lattice (a = 4.419 Å), and is 7.5 Å thick, with its lowest 50% of atoms held and Co and Si outermost. In rev-vdW-DF2 it had the lowest surface energy, by only 1 to 3%, of 29 endings of 6 low-index faces that aren't polar, each in its smallest cell, at chemical potentials midway between those of the film's equilibria with its two neighbouring solids. In rev-vdW-DF2's tests of this slab with Cl, CO and an adatom, a finer k-mesh than the energies' moved an energy of adsorption by up to 0.008 eV (0.5%), a wider cell (where the site was the same) by 0.005 eV (0.3%), and more held layers by 0.01 eV (0.7%), where the percentages are of those energies' mean size. The clean slab has no moment in rev-vdW-DF2, but r²SCAN+rVV10 has a magnetic state that is 20 meV an atom lower, which isn't used.", "method": "Plane-wave PAW DFT in our DFT code. rev-vdW-DF2 made the structures and vibrations, from starts that learned potentials proposed, and r²SCAN+rVV10, optB88-vdW and RPBE are single points on those structures. optB88-vdW is close kin to rev-vdW-DF2, so their agreement shows little, and RPBE has no dispersion, so it binds large fragments too weakly. A star marks what is adsorbed. Each fragment is alone in its cell on a clean face, where a film that grows is crowded and rough. Energies are electronic, with no zero-point energy unless they say so. The slab is Co48Si48, with its lowest 48 atoms held, in a cell of 1.17 nm² by 25 Å, with a dipole correction. Its k-mesh is 2×2 shifted for structures and 3×3 for energies, which are extrapolated from a Gaussian smearing of 0.2 eV. Each energy had a search for lower electronic states. rev-vdW-DF2's also tested for a magnet, and the other methods have spin only where it found one. Wavenumbers are with the slab held still, so by the reduced mass the stretch of a bond to one of its atoms is too low, by up to about half where that atom is much the lighter. Reactants and products are each at their lowest found, and apart, from runs that aren't among those timed here. Atoms count as bonded within 1.22 times the sum of their covalent radii plus 0.1 Å, and hollows of different stacking aren't told apart.", "search": "The learned potential PET-MAD began 18 scans and 40 guesses with the bonds half made, and refined the lowest, which it also tried at 24 other places. Another learned potential climbed from 32 copies of the lowest tops. DFT tried 2 of the lowest paths, and a lower one may exist. Moves between sites and conformers are taken to be faster than the step. One calculator jumped between all these structures, which is the likely cause of any warning on its trajectory's energy.", "known_errors": ["Against 15 barriers of small molecules on Ru, Rh, Ir and NiAl, derived from measurements (three are those of functionals that match molecular beams, one of them RPBE), the mean absolute error was 0.41 eV (46% of the mean size) in rev-vdW-DF2, 0.50 (55%) in r²SCAN+rVV10, 0.35 (39%) in optB88-vdW and 0.16 (18%) in RPBE. On average rev-vdW-DF2 put the 7 from the gas 0.56 eV (77%) too low, the 5 splittings on the surface 0.29 eV (31%) too low and the 3 recombinations 0.28 eV (22%) too high. In rev-vdW-DF2, 29 differences between them of over 0.2 eV (0.87 on average) were 58% off, and 86% had the right sign. So rev-vdW-DF2 missed our pass mark (0.2 eV and 25%, with differences under 50% off and 85% right in sign). RPBE met it. Trends between faces are barely tested. No measured case had a halogen, a precursor or a large ligand, or was on Mo or a silicide.", "A random 162 steps were searched again on PET-MAD alone, about three times as hard and from another seed. In rev-vdW-DF2 its top was over 0.1 eV lower (about 14% of a typical barrier) in 24, and that much higher in 11. Only 10 of the lower ones were converged saddles that lead to the products, and those were at most 0.5 eV lower.", "As a test of the program alone, VASP made r²SCAN+rVV10 single points on the same structures for 1099 steps of smaller fragments without spin. Its barriers differed from our DFT code's by a mean 0.004 eV (0.6% of their mean size), and by at most 0.03."], "outcome": "The top is a saddle that was converged on DFT's forces, with a negative curvature along its mode. DFT relaxations from its two sides gave the structures before and after it. Those could stop at 0.05 eV/Å, so either may be a shelf and no true minimum.", "top_above_the_reactants_eV": {"rev-vdW-DF2": 0.75, "r²SCAN+rVV10": 0.79, "optB88-vdW": 0.74, "RPBE": 0.65, "range": "0.14 eV, 19% of their mean size (0.05 eV without RPBE)"}, "reaction_energy_eV": {"rev-vdW-DF2": 0.26, "r²SCAN+rVV10": 0.34, "optB88-vdW": 0.22, "RPBE": 0.18, "range": "0.16 eV, 64% of their mean size (0.12 eV without RPBE)", "signs": "agree"}, "rates": {"about": "By transition-state theory, at kT/h over the highest in free energy of the top and the two sides, with no tunnelling, diffusion or count of equivalent paths. Where two fragments meet, a constant is per site, and is to be multiplied by both coverages. The adsorbate's atoms vibrate harmonically on a rigid slab, with imaginary modes and those under 50 cm⁻¹ raised to that, which understates the entropy of what is loosely bound.", "°C": [200, 300, 400], "forward": {"rev-vdW-DF2_zero_point_change_to_the_top_eV": -0.04, "rev-vdW-DF2_prefactor_over_the_top_at_300_°C_per_s": "1.2e+13", "log10_rate_constant_per_s": {"rev-vdW-DF2": [5.5, 6.8, 7.8], "r²SCAN+rVV10": [5.0, 6.4, 7.5], "optB88-vdW": [5.6, 6.9, 7.9], "RPBE": [6.5, 7.7, 8.5], "range": [1.5, 1.3, 1.0], "range_without_RPBE": [0.6, 0.5, 0.4]}}, "backward": {"rev-vdW-DF2_zero_point_change_to_the_top_eV": -0.02, "rev-vdW-DF2_prefactor_over_the_top_at_300_°C_per_s": "3.6e+12", "log10_rate_constant_per_s": {"rev-vdW-DF2": [7.6, 8.4, 9.1], "r²SCAN+rVV10": [7.9, 8.7, 9.3], "optB88-vdW": [7.3, 8.2, 8.8], "RPBE": [7.8, 8.6, 9.2], "range": [0.6, 0.5, 0.5], "range_without_RPBE": [0.6, 0.5, 0.5]}}}, "in_rev-vdW-DF2": {"apart": {"cyclo[CH(SiCl)CHCHCHCH]*": "Cl to 1 Co; Si to 2 Co and 3 Si; C to 1 Co (×2)", "(Cp)*": "C to 1 Si; C to 1 Co (×2)", "SiCl*": "Si to 2 Co and 3 Si; Cl to 1 Co"}, "along_the_path": {"before": {"eV_against_the_top_on_the_structures_mesh": -0.64, "parting_Si2–C3_Å": 1.96, "bonded": "Cl to 1 Co; Si to 2 Co and 2 Si; C to 1 Co and 1 Si; C to 1 Co"}, "top": {"eV_against_the_top_on_the_structures_mesh": 0.0, "parting_Si2–C3_Å": 2.49, "bonded": "Si to 2 Co and 2 Si; C to 1 Co (×2); C to 1 Si"}, "after": {"eV_against_the_top_on_the_structures_mesh": -0.14, "parting_Si2–C3_Å": 3.32, "bonded": "Si to 3 Co and 1 Si; C to 1 Co (×2); C to 1 Si"}}, "at_the_top": {"bonds_to_the_slab_Å": {"Si2–Co(s)": [2.21, 2.29], "Si2–Si(s)": [2.53, 2.87], "C5–Co(s)": [2.19], "C7–Co(s)": [2.08], "C9–Si(s)": [2.06]}, "own_bonds_Å": {"Cl1–Si2": 2.15, "C3–C5": 1.47, "C5–C7": 1.43, "C7–C9": 1.51, "C3–C11": 1.4, "C9–C11": 1.44}, "bader_charge_e": -0.36, "bader_charges_e": {"Cl1": -0.73, "Si2": 0.91, "C3": -0.17, "C5": -0.12, "C7": -0.13, "C9": -0.42, "C11": -0.01}, "work_function_eV": {"clean": 4.79, "with_it": 4.49}, "d_band_centre_of_the_bonded_atoms_when_clean_eV": -1.15, "largest_move_of_a_slab_atom_Å": 0.14, "wavenumbers_cm-1": "185i 54 80 107 134 139 194 212 216 270 307 453 565 589 700 749 784 789 805 875 895 926 954 1013 1042 1058 1222 1255 1313 1353 1410 3027 3067 3088 3102 3119", "structure_Å": "Cl1 0.00 0.00 2.92; Si2 -0.87 1.19 1.35; C3 -0.60 3.28 2.67; H4 -0.50 2.45 3.37; C5 0.56 4.04 2.18; H6 1.59 3.80 2.47; C7 0.13 5.37 1.92; H8 0.74 6.26 2.04; C9 -1.36 5.42 2.14; H10 -1.84 6.30 2.58; C11 -1.71 4.12 2.65; H12 -2.72 3.82 2.95; Co(s) -0.06 0.92 -0.78; Si(s) -1.14 3.16 -0.72; Si(s) -1.69 -0.76 -0.05; Co(s) -2.59 1.45 -0.03; Co(s) 0.54 4.56 0.05; Si(s) -1.66 5.59 0.11"}}, "run_times": ["a search for a fragment's poses with the learned potential PET-MAD (108 atoms): 1,024 s on 16 vCPUs (AMD EPYC).", "a search for a step's saddles with the learned potential PET-MAD (108 atoms): 2,191 s on 16 vCPUs (AMD EPYC).", "rev-vdW-DF2 search for a saddle and its ends in our DFT code, with the learned potential PET-MAD choosing the steps (108 atoms): 1,117 s on 16 vCPUs (AMD EPYC).", "rev-vdW-DF2 relaxation of a slab in our DFT code (96 atoms): 26 s on 16 vCPUs (AMD EPYC).", "rev-vdW-DF2 single point on a slab in our DFT code, with a search for lower electronic states, 3 runs (96 to 108 atoms): 18 to 610 s each on 16 vCPUs (AMD EPYC).", "r²SCAN+rVV10 single point on a slab in our DFT code, with a search for lower electronic states, 2 runs (96 to 108 atoms): 173 to 306 s each on 16 vCPUs (AMD EPYC).", "optB88-vdW single point on a slab in our DFT code, with a search for lower electronic states, 2 runs (96 to 108 atoms): 42 to 87 s each on 16 vCPUs (AMD EPYC).", "RPBE single point on a slab in our DFT code, with a search for lower electronic states, 2 runs (96 to 108 atoms): 36 to 67 s each on 16 vCPUs (AMD EPYC).", "searches for saddles and their ends with a learned potential, and not DFT (108 atoms): 22 s on one shared H100.", "rev-vdW-DF2 force constants of an adsorbate by finite differences in our DFT code, 2 runs (108 atoms): 799 to 1,002 s each on 16 vCPUs (AMD EPYC)."]}